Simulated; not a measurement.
{"formula": "TlBa2PuO6", "space_group": "C2/m", "property": "effective masses", "method": {"name": "r²SCAN without spin–orbit coupling or phonons, as the bare bands' conductivity masses, averaged over each edge's carriers at 300 K", "program": "The DFT code and BoltzTraP2 26.3.1", "known_error": "We have no test on magnets or on bands as narrow as its electrons', whose masses depend strongly on the functional, and whose real carriers often hop as small polarons."}, "notes": ["A carrier's mass is the harmonic mean over directions.", "The distance to the next band is the least at one k-point, among the states within 0.1 eV of the edge.", "The moments are held in their order, which a real crystal may have lost at 300 K. Another order, even of nearly the same energy, can halve or double a heavy mass.", "In reality an actinide's 5f bands are much changed by spin–orbit coupling and by correlation, which are left out, so the figures for any edge that is made of them are only a rough guide.", "The remaining notes are on the crystal's structure and ground state.", "A partly filled 5f shell has several states in r²SCAN, and a calculation can end in one that is up to 0.1 eV per atom above the lowest, with another gap and another ranking of the magnetic orders.", "r²SCAN puts the filled 5f levels of plutonium too high and the empty ones too low, so the real gap may be much wider than r²SCAN's, as it was by 1.5 to 2 eV in our tests of three dioxides.", "With spin–orbit coupling a gap in r²SCAN is usually too narrow, so it needn't be nearer the real one than the gap without.", "r²SCAN can choose the wrong magnetic order, or give one to a crystal that really has none."], "caution": "The crystal's structure or ground state is in some doubt; see the notes after the results.", "values": {"electron_mass_mₑ": 3.2, "electron_masses_by_direction_mₑ": {"along b": 1.8, "at 3° from a": 4.1, "at 3° from the normal to the ab plane": 9.2}, "electron_density_of_states_mass_mₑ": 2.7, "effective_density_of_conduction_states_at_300_K_per_cm3": 1.1e+20, "distance_to_the_next_conduction_band_of_its_spin_eV": 0.1, "hole_mass_mₑ": 2.3, "hole_masses_by_direction_mₑ": {"along b": 1.5, "at 18° from the normal to the bc plane": 1.9, "at 18° from c": 7.8}, "hole_density_of_states_mass_mₑ": 3.1, "effective_density_of_valence_states_at_300_K_per_cm3": 1.4e+20, "distance_to_the_next_valence_band_of_its_spin_eV": 0.15}, "structure": {"cell": {"a": 10.807, "b": 6.184, "c": 6.459, "beta": 123.14}, "sites": [["Tl", "2a", 0, 0, 0], ["Ba", "4i", 0.2467, 0, 0.7319], ["Pu", "2d", 0, 0.5, 0.5], ["O", "4i", 0.299, 0, 0.1868], ["O", "8j", 0.069, 0.2738, 0.3617]], "relaxed_in": "r²SCAN", "starting_structure": "a calculated one from the Alexandria database"}, "ground_state": {"method": "r²SCAN", "program": "dft", "energy_above_hull_meV_per_atom": 34, "magnetic_order": "antiferromagnetic"}, "notes_on_the_results": {"notes": ["The magnetic cell is twice as large as the crystal's primitive cell. That folds the bands, so the next band can be the same one, brought from another wavevector.", "The remaining notes are on the crystal's structure and ground state.", "The ground state's moments on plutonium are the spins alone, without the orbital moments that spin–orbit coupling brings. The real moments on plutonium, and their order, may be quite different, or they may vanish."]}, "run_times": {"this_property": ["r²SCAN single point with band energies, 6 runs (20 atoms, 108 k-points, spin-polarised): from 17 s (bands at 1 k-point) to 3.2 min (bands at 320 k-points) on 16 vCPUs, summing to 7.8 min.", "BoltzTraP2, band interpolation and Boltzmann transport (20 atoms, 18 bands, 490 irreducible k-points): 8 s on 4 vCPUs (AMD EPYC).", "Together these used 2.1 vCPU-hours."]}}